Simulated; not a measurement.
{"material": "Pd₂Si on GaN(000-1)", "family": "contacts to nitride semiconductors", "design": {"semiconductor": "GaN", "face": "(000-1)", "contact": "Pd2Si"}, "name": "Pd₂Si on GaN(000-1)", "semiconductor": "GaN", "semiconductor_face": "(000-1)", "contact": "Pd2Si", "contact_structure": "Fe₂P type", "contact_space_group": "P-62m", "spin": "none, so any magnetic order is left out", "terminating_element": null, "segregated_element": null, "method": "Periodic cells of alternating semiconductor and contact, each with two interfaces and its own orientation of the contact, which takes the strain. The learned potential PET-MAD chose each cell's endings and arrangement. Our DFT code then relaxed all but the semiconductor's middle in r²SCAN (PAW, 480 eV). A barrier joins r²SCAN's Fermi level to the bulk's HSE06 band edges through the electrostatic potential in that middle, with spin–orbit coupling in the valence edge. It is the named face's, and the interface energy is the mean of that face's and the opposite one's. The interface energy is against the bulk semiconductor and the strained contact, whose strain energy is the learned potential's, at the chemical potentials given, which are in the middle of any range that is left free, and against the pure element for any added atoms. That with no reservoir has each cell at the potentials that favour it least, of those that the two crystals allow. A relaxation has settled once its forces are under 0.12 eV/Å and the next step promises under 0.03 eV, or once they are under 0.35 eV/Å and two steps have gained under 0.03 eV.", "check_against_measurements": {"summary": "This method failed its comparison with measurements on such contacts. Against published electron barriers of 13 contacts on GaN and AlN, it was 1.16 eV off (root mean square), though studies of n-type and p-type layers differ by more than that among themselves. Within one study, the difference between two contacts was 1.00 eV off, which is worse than the 0.42 eV of predicting none. AlGaN₂, BN, most compounds and interface energies are unchecked. That comparison came before the search was made to favour stoichiometric faces, and a rerun of most of its cases was still worse than predicting none. The calculated gaps of GaN and AlN are 3.15 and 5.61 eV, against a measured 3.43 (Liu et al., MRS Proceedings) and 6.02 (Physical Review B 82, 075208, 2010). So these values are this method's, and aren't known to be a real contact's.", "properties": {}}, "notes": ["with one cell, the barrier is that of the arrangement found, and another search could give a different one", "on this polar face the barrier is rough, as the potential's slope in the semiconductor's middle is followed in a straight line to the face", "every interface is clean and at 0 K; the search lets the outer 3 to 4 Å of each crystal mix, which for a reactive metal can take up most or all of the contact, as that may be only 11 Å thick", "the search is short and can miss the lowest arrangement, and the barriers have no image lowering or band bending", "the k-mesh is shifted to leave out the zone's centre, so states at a band's very edge aren't sampled; a negative barrier means that the Fermi level lies in the band, and its size is rough", "VASP supplied the band edges' small steps from the k-mesh to the true extrema, and the spin–orbit shift", "in choosing the cells, any more or less N than a stoichiometric face has was priced at whichever end of the semiconductor's range of chemical potentials favours it least", "the search could add or remove outer atoms, so the element that meets the contact needn't be the one that usually ends this face"], "electron_barrier_eV": 1.99, "hole_barrier_eV": 1.17, "hse06_band_gap_eV": 3.15, "interface_energy_J_per_m2": 1.8, "interface_energy_with_no_reservoir_J_per_m2": 1.8, "values_are": "means over the cells", "cells_without_a_result": 0, "barrier_standard_error_eV": 0.27, "barrier_standard_error_is": "from the 0.27 eV by which such a contact's cells usually scatter", "chemical_potentials_against_the_elements_eV": {"Ga": -0.65, "N": -0.65, "Pd": -0.52, "Si": -1.04}, "cells": [{"contact_face": "(0001)", "contact_strains_percent": [-1.5, -1.5], "area_angstrom2": 35.2, "formula": "Ga36N36Pd24Si12", "electron_barrier_eV": 1.99, "hole_barrier_eV": 1.17, "interface_energy_J_per_m2": 1.8, "rough_electron_barrier_at_the_opposite_face_eV": 1.37, "k_mesh": [6, 6, 1], "largest_force_eV_per_angstrom": 0.062, "relaxation_settled": true, "thickest_mixed_layer_angstrom": 0.0, "contact_atoms": 36, "contact_atoms_over_3.6_angstrom_from_the_semiconductors": 27, "structure_from_the_learned_potential": {"lattice_angstrom": [[6.377, 0.0, 0.0], [3.188, 5.523, 0.0], [-1.585, 2.757, 38.334]], "species": ["Pd", "Pd", "Pd", "Si", "Si", "Si", "Pd", "Pd", "Pd", "Ga", "Ga", "Ga", "Ga", "N", "N", "N", "N", "Ga", "Ga", "Ga", "Ga", "N", "N", "N", "N", "Ga", "Ga", "Ga", "Ga", "N", "N", "N", "N", "Ga", "Ga", "Ga", "Ga", "N", "N", "N", "N", "Ga", "Ga", "Ga", "Ga", "N", "N", "N", "N", "Ga", "Ga", "Ga", "Ga", "N", "N", "N", "N", "Ga", "Ga", "Ga", "Ga", "N", "N", "N", "N", "Ga", "Ga", "Ga", "Ga", "N", "N", "N", "N", "Ga", "Ga", "Ga", "Ga", "N", "N", "N", "N", "Si", "Pd", "Pd", "Pd", "Si", "Si", "Pd", "Pd", "Pd", "Si", "Pd", "Pd", "Pd", "Si", "Pd", "Pd", "Pd", "Si", "Si", "Pd", "Pd", "Pd", "Si", "Pd", "Pd", "Pd", "Si"], "cartesian_positions_angstrom": [[4.102, 0.985, -14.935], [6.644, 3.068, -14.936], [3.568, 4.244, -14.935], [1.585, 0.924, -14.87], [7.962, 4.609, -13.317], [4.772, 2.768, -13.288], [2.401, 2.393, -13.09], [5.634, 5.009, -13.083], [6.285, 0.902, -13.082], [4.787, 2.758, -10.711], [6.383, 0.02, -10.706], [1.613, 2.742, -10.705], [6.355, 5.512, -10.705], [3.202, 3.701, -10.072], [4.758, 0.915, -10.07], [6.392, 3.658, -10.068], [1.595, 0.918, -10.018], [3.194, 3.688, -8.097], [4.772, 0.916, -8.096], [6.383, 3.67, -8.095], [1.594, 0.917, -8.07], [4.782, 2.757, -7.471], [6.368, 0.001, -7.464], [6.376, 5.509, -7.463], [1.603, 2.762, -7.464], [-0.002, 0.0, -5.504], [1.598, 2.762, -5.503], [3.189, -0.004, -5.503], [4.783, 2.76, -5.507], [4.78, 0.92, -4.876], [6.377, 3.678, -4.876], [1.594, 0.919, -4.877], [3.19, 3.682, -4.875], [4.783, 0.92, -2.917], [6.377, 3.682, -2.917], [1.594, 0.92, -2.917], [3.188, 3.682, -2.917], [0.0, 0.0, -2.277], [1.594, 2.761, -2.277], [3.188, 0.0, -2.277], [4.783, 2.761, -2.277], [0.0, 0.0, -0.32], [1.594, 2.761, -0.32], [3.188, 0.0, -0.32], [4.783, 2.761, -0.32], [4.783, 0.92, 0.32], [6.377, 3.682, 0.32], [1.594, 0.92, 0.32], [3.188, 3.682, 0.32], [4.783, 0.92, 2.277], [6.377, 3.682, 2.277], [1.594, 0.92, 2.277], [3.188, 3.682, 2.277], [0.0, 0.0, 2.917], [1.594, 2.761, 2.917], [3.188, 0.0, 2.917], [4.783, 2.761, 2.917], [0.001, 0.003, 4.874], [1.594, 2.761, 4.87], [3.192, 0.004, 4.87], [4.781, 2.766, 4.871], [4.782, 0.927, 5.505], [6.377, 3.684, 5.506], [1.598, 0.921, 5.506], [3.185, 3.681, 5.506], [6.377, 3.685, 7.462], [4.79, 0.932, 7.466], [1.598, 0.914, 7.466], [3.178, 3.687, 7.466], [6.376, 0.003, 8.073], [4.78, 2.78, 8.1], [7.959, 2.754, 8.1], [6.391, 5.52, 8.1], [4.728, 2.782, 10.066], [1.612, 2.711, 10.066], [3.23, 0.047, 10.065], [0.001, 0.006, 10.043], [4.816, 0.958, 10.64], [1.607, 0.881, 10.642], [3.145, 3.698, 10.642], [6.378, 3.688, 10.736], [6.379, 3.69, 12.502], [5.291, 1.41, 12.712], [2.521, 3.889, 12.712], [1.758, 0.249, 12.715], [3.19, 1.847, 13.829], [0.002, 0.007, 14.434], [4.72, 3.603, 14.434], [7.137, 5.166, 14.435], [7.279, 2.293, 14.433], [6.378, 3.685, 16.227], [1.849, 0.315, 16.222], [5.18, 1.452, 16.224], [2.537, 3.766, 16.222], [0.001, 0.004, 18.0], [4.706, 3.659, 18.021], [7.237, 2.25, 18.02], [7.192, 5.146, 18.018], [3.19, 1.844, 17.85], [6.379, 3.685, 19.819], [1.913, 0.343, 19.809], [5.128, 1.487, 19.809], [2.528, 3.702, 19.809], [0.001, 0.003, 21.534], [4.708, 3.664, 21.617], [7.23, 2.248, 21.62], [7.196, 5.14, 21.623], [3.19, 1.843, 21.551]]}, "structure_relaxed_in_r2scan": {"lattice_angstrom": [[6.377, 0.0, 0.0], [3.188, 5.523, 0.0], [-1.696, 2.648, 38.339]], "species": ["Pd", "Pd", "Pd", "Si", "Si", "Si", "Pd", "Pd", "Pd", "Ga", "Ga", "Ga", "Ga", "N", "N", "N", "N", "Ga", "Ga", "Ga", "Ga", "N", "N", "N", "N", "Ga", "Ga", "Ga", "Ga", "N", "N", "N", "N", "Ga", "Ga", "Ga", "Ga", "N", "N", "N", "N", "Ga", "Ga", "Ga", "Ga", "N", "N", "N", "N", "Ga", "Ga", "Ga", "Ga", "N", "N", "N", "N", "Ga", "Ga", "Ga", "Ga", "N", "N", "N", "N", "Ga", "Ga", "Ga", "Ga", "N", "N", "N", "N", "Ga", "Ga", "Ga", "Ga", "N", "N", "N", "N", "Si", "Pd", "Pd", "Pd", "Si", "Si", "Pd", "Pd", "Pd", "Si", "Pd", "Pd", "Pd", "Si", "Pd", "Pd", "Pd", "Si", "Si", "Pd", "Pd", "Pd", "Si", "Pd", "Pd", "Pd", "Si"], "cartesian_positions_angstrom": [[4.228, 1.195, -14.965], [6.753, 3.127, -14.931], [3.594, 4.369, -14.96], [1.682, 1.045, -14.903], [8.058, 4.75, -13.242], [4.877, 2.906, -13.275], [2.494, 2.51, -13.104], [5.761, 5.126, -13.197], [6.404, 1.002, -13.077], [4.74, 2.712, -10.721], [6.321, -0.0, -10.717], [1.585, 2.686, -10.742], [6.327, 5.447, -10.724], [3.164, 3.677, -10.069], [4.703, 0.881, -10.049], [6.365, 3.6, -10.072], [1.566, 0.86, -10.032], [3.169, 3.667, -8.105], [4.741, 0.892, -8.094], [6.362, 3.638, -8.106], [1.572, 0.885, -8.082], [4.759, 2.737, -7.47], [6.344, -0.019, -7.46], [6.351, 5.478, -7.458], [1.584, 2.733, -7.466], [-0.012, -0.01, -5.505], [1.589, 2.749, -5.507], [3.179, -0.018, -5.503], [4.774, 2.75, -5.509], [4.772, 0.911, -4.874], [6.371, 3.666, -4.873], [1.586, 0.909, -4.875], [3.182, 3.672, -4.874], [4.783, 0.92, -2.917], [6.377, 3.682, -2.917], [1.594, 0.92, -2.917], [3.188, 3.682, -2.917], [0.0, 0.0, -2.277], [1.594, 2.761, -2.277], [3.188, 0.0, -2.277], [4.783, 2.761, -2.277], [0.0, 0.0, -0.32], [1.594, 2.761, -0.32], [3.188, 0.0, -0.32], [4.783, 2.761, -0.32], [4.783, 0.92, 0.32], [6.377, 3.682, 0.32], [1.594, 0.92, 0.32], [3.188, 3.682, 0.32], [4.783, 0.92, 2.277], [6.377, 3.682, 2.277], [1.594, 0.92, 2.277], [3.188, 3.682, 2.277], [0.0, 0.0, 2.917], [1.594, 2.761, 2.917], [3.188, 0.0, 2.917], [4.783, 2.761, 2.917], [0.002, 0.006, 4.874], [1.595, 2.764, 4.871], [3.191, 0.005, 4.871], [4.782, 2.767, 4.87], [4.783, 0.929, 5.505], [6.377, 3.686, 5.504], [1.599, 0.924, 5.507], [3.187, 3.685, 5.505], [6.373, 3.686, 7.458], [4.786, 0.934, 7.461], [1.595, 0.918, 7.464], [3.178, 3.694, 7.461], [6.372, 0.01, 8.075], [4.776, 2.781, 8.102], [7.959, 2.763, 8.094], [6.388, 5.521, 8.097], [4.718, 2.776, 10.064], [1.623, 2.722, 10.051], [3.222, 0.049, 10.056], [-0.002, 0.016, 10.047], [4.8, 0.956, 10.656], [1.611, 0.898, 10.628], [3.149, 3.713, 10.655], [6.374, 3.677, 10.738], [6.411, 3.68, 12.485], [5.299, 1.376, 12.73], [2.536, 3.831, 12.752], [1.757, 0.304, 12.714], [3.214, 1.848, 13.936], [0.021, 0.014, 14.473], [4.766, 3.611, 14.399], [7.122, 5.157, 14.428], [7.299, 2.286, 14.462], [6.382, 3.68, 16.234], [1.845, 0.259, 16.247], [5.153, 1.46, 16.204], [2.553, 3.861, 16.211], [0.003, 0.004, 18.014], [4.706, 3.627, 18.029], [7.251, 2.246, 17.972], [7.191, 5.142, 18.026], [3.182, 1.833, 17.865], [6.392, 3.661, 19.806], [1.881, 0.322, 19.799], [5.192, 1.463, 19.818], [2.518, 3.728, 19.818], [0.008, 0.002, 21.561], [4.719, 3.652, 21.574], [7.258, 2.234, 21.656], [7.178, 5.138, 21.586], [3.204, 1.839, 21.58]]}}], "run_times": ["structure search with the learned potential PET-MAD (108 atoms): 354 s on 16 vCPUs (Intel Xeon).", "r²SCAN relaxation in our DFT code (108 atoms): 118 s on 16 vCPUs (AMD EPYC).", "r²SCAN single point in our DFT code (108 atoms): 681 s on 16 vCPUs (AMD EPYC)."]}